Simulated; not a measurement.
{"formula": "Gd11Y5O24", "space_group": "C2", "property": "piezoelectric response", "method": {"name": "r²SCAN, from the Berry phases and stresses of strained cells, the Born charges and the vibrations at Γ, at 0 K, with those charges from Berry phases, and with the electronic permittivity in HSE06, in its magnetic order", "program": "dft", "known_error": "In our tests of r²SCAN on three crystals like wurtzite, d₃₃ was 2 to 20% from the measured one, and a soft crystal's coefficients, or those whose electrons' and atoms' parts largely cancel, can be much further off; none of those tests was on a magnet."}, "notes": ["Perturbation theory here doesn't take r²SCAN with spin, so the electronic permittivity, on which k² and g rest in part, is HSE06's. In our tests HSE06's electronic permittivity was 5% below the measured one in MnO, and 7 to 25% below PBEsol+U's in four oxides.", "The coefficients are the independent ones of one domain, in Voigt's notation, with x along a and y in the plane of a and b. e is for a held strain, and d for a free crystal. Both change sign in the inverted crystal.", "The remaining notes are on the crystal's structure and ground state.", "The gap in r²SCAN is typically 20 to 30% too narrow, by our tests.", "r²SCAN can choose the wrong magnetic order, or give one to a crystal that really has none."], "caution": "Some of these results are doubtful; see the notes after them.", "values": {"largest_longitudinal_e_C_per_m2": 0.02, "largest_longitudinal_d_pC_per_N": 0.1, "largest_shear_d_pC_per_N": 0.1, "size_of_hydrostatic_d_pC_per_N": 0.1, "largest_longitudinal_g_mV_m_per_N": 0.8, "largest_thickness_coupling_k2_percent": 0.0, "largest_shear_thickness_coupling_k2_percent": 0.0, "largest_clamped_film_e31f_C_per_m2": 0.01, "largest_harvesting_figure_GPa": 0.0, "e_C_per_m2": {"e14": 0.0, "e16": 0.01, "e21": 0.01, "e22": 0.02, "e23": 0.02, "e25": 0.0, "e34": 0.01, "e36": 0.0}, "d_pC_per_N": {"d14": 0.0, "d16": 0.1, "d21": 0.0, "d22": 0.1, "d23": 0.0, "d25": 0.0, "d34": 0.1, "d36": 0.0}, "elastic_constants_GPa": {"C11": 229, "C12": 110, "C13": 92.1, "C22": 210, "C23": 110, "C33": 229, "C44": 69.1, "C55": 50.7, "C66": 67.7, "C15": 0.0, "C25": 0.0, "C35": 0.0, "C46": -0.1}}, "structure": {"cell": {"a": 15.182, "b": 10.738, "c": 10.741, "beta": 134.95}, "sites": [["Gd", "2a", 0, -0.0003, 0], ["Gd", "2a", 0, 0.5, 0], ["Gd", "2b", 0, 0.4355, 0.5], ["Gd", "4c", 0.2173, 0.9673, 0.4679], ["Gd", "4c", 0.2181, 0.4677, 0.9682], ["Gd", "4c", 0.2495, 0.217, 0.7171], ["Gd", "4c", 0.2498, 0.7182, 0.7816], ["Y", "2b", 0, 0.9346, 0.5], ["Y", "4c", 0.0005, 0.217, 0.7499], ["Y", "4c", -0.0002, 0.7181, 0.2502], ["O", "4c", 0.0962, 0.0871, 0.4871], ["O", "4c", 0.0976, 0.3463, 0.9868], ["O", "4c", 0.0978, 0.5892, 0.7084], ["O", "4c", 0.0978, 0.8463, 0.2086], ["O", "4c", 0.1279, 0.8588, 0.7786], ["O", "4c", 0.1288, 0.0783, 0.9769], ["O", "4c", 0.1287, 0.3563, 0.4761], ["O", "4c", 0.1288, 0.5782, 0.2814], ["O", "4c", 0.1375, 0.816, 0.5175], ["O", "4c", 0.1394, 0.6204, 0.0179], ["O", "4c", 0.1396, 0.1202, 0.2616], ["O", "4c", 0.1396, 0.3155, 0.7608]], "relaxed_in": "r²SCAN", "starting_structure": "a guess, made by putting other elements into another crystal's structure, and relaxing or resizing it with learned potentials"}, "ground_state": {"method": "r²SCAN", "program": "dft", "energy_above_hull_meV_per_atom": 0, "magnetic_order": "ferrimagnetic"}, "notes_on_the_results": {"notes": ["The longitudinal e is largest in size along b, at +0.02 C/m². Of that, 0.00 comes from the electrons with the atoms held, and +0.02 from the atoms' shifts.", "A plate's most nearly longitudinal thickness vibration has a coupling k² of under 0.1%, however the plate is cut. A shear thickness vibration's k² is under 0.1% in any cut.", "In a film that its substrate holds in the plane, the transverse coefficient e₃₁,f, which is the charge on its faces for a stretch in the plane, is up to 0.01 C/m² in size, with the film's normal along b. The harvesting figure e₃₁,f²/ε is under 0.1 GPa.", "In size, the largest longitudinal d is 0.1 pC/N, along b. The largest voltage coefficient g of a plate with electrodes on its faces, which is d over the free crystal's permittivity, both along its normal, is 0.8 mV m/N, along b. The largest shear coefficient of any cut is 0.1 pC/N in size, with the field along (x, y, z) = (−0.25, 0.00, 0.97), and the shear in a plane that contains the field. The hydrostatic coefficient, which is the polarisation that an equal pressure on all sides gives, is 0.1 pC/N in size. For a field along the polar axis, in whichever sense gives the larger result, the least of the three principal strain coefficients is 0.0 pC/N. That is no further from zero than its error of 0.8 pC/N, so its sign isn't settled.", "No total e here reaches 0.1 C/m², and two programs' values can differ by 0.02 C/m², so e and the figures that follow from it are rough.", "For comparison, the crystal was relaxed again and calculated wholly in PBEsol. Its volume there is 2.2% smaller. Its gap on the k-mesh is then 3.29 eV. That gives a largest longitudinal e of 0.02 C/m² and d of 0.1 pC/N. That relaxation, and any run in PBEsol with phonons or Berry phases, count in this record's times, but not in its values."]}, "run_times": {"this_property": ["r²SCAN finite-difference Γ-point phonons with their ground state (40 atoms, 24 k-points, spin-polarised): 76 min on 16 vCPUs (AMD EPYC).", "r²SCAN single point with Berry-phase polarisation, 130 runs (40 atoms, 3×3×3 k-mesh, spin-polarised): 42 to 85 s each on 16 vCPUs (AMD EPYC), summing to 2.1 h.", "HSE06 single point (40 atoms, 4 k-points, spin-polarised): 64 s on 16 vCPUs (AMD EPYC).", "HSE06 DFPT permittivity and Born charges with their ground state (40 atoms, 4 k-points, further k-points of its own for the field's response, spin-polarised): 10 min on 32 vCPUs (AMD EPYC).", "PBEsol single point, 2 runs (40 atoms, spin-polarised): 24 s (24 k-points) and 44 s (4×4×4 k-mesh) on 16 vCPUs (AMD EPYC).", "PBEsol relaxation (40 atoms, 24 k-points, spin-polarised, 6 steps): 35 s on 16 vCPUs (AMD EPYC).", "PBEsol single point with band energies, 2 runs (40 atoms, 4×4×4 k-mesh, spin-polarised): 69 s (bands at 15 k-points) and 2.3 min (bands at 69 k-points) on 16 vCPUs (AMD EPYC).", "PBEsol DFPT Γ-point phonons, permittivity and Born charges with their ground state (40 atoms, 24 k-points, further k-points of its own for the field's response, spin-polarised): 18 min on 16 vCPUs (AMD EPYC).", "PBEsol single point with Berry-phase polarisation, 9 runs (40 atoms, 3×3×3 k-mesh, spin-polarised): 23 to 47 s each on 16 vCPUs (AMD EPYC), summing to 5.3 min.", "Together these used 67 vCPU-hours."]}}